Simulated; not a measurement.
{"formula": "YAl3N4", "space_group": "Cm", "property": "electric field gradients and quadrupole couplings", "method": {"name": "r²SCAN", "program": "dft", "known_error": "In our tests on 74 crystals, 83 quadrupole couplings of various elements lay typically 10% from the measured ones, and within 25% four times in five, though small ones can be far off."}, "notes": ["The gradients are for atoms at rest. Vzz is the tensor's principal value of largest size. A coupling is the size of eQVzz/h, for the isotope's tabulated quadrupole moment Q (Stone, IAEA, INDC(NDS)-0833, 2021). A site's number counts its element's sites in the structure's order.", "The remaining notes are on the crystal's structure and ground state.", "The gap in r²SCAN is typically 20 to 30% too narrow, by our tests."], "values": {"sites": {"Y": {"Vzz_1e21_V_per_m2": -7.73, "asymmetry": 0.21}, "Al1": {"Vzz_1e21_V_per_m2": 1.49, "asymmetry": 0.25, "Vzz_axis": "along c", "isotope": "27Al", "quadrupole_coupling_size_MHz": 5.29, "highest_NQR_line_MHz": 1.57}, "Al2": {"Vzz_1e21_V_per_m2": 1.95, "asymmetry": 0.01, "Vzz_axis": "at 90° to its shortest bond (to N)", "isotope": "27Al", "quadrupole_coupling_size_MHz": 6.93, "highest_NQR_line_MHz": 2.08}, "Al3": {"Vzz_1e21_V_per_m2": -0.97, "asymmetry": 0.36, "Vzz_axis": "at 38° to its shortest bond (to N)", "isotope": "27Al", "quadrupole_coupling_size_MHz": 3.44, "highest_NQR_line_MHz": 1.01}, "N1": {"Vzz_1e21_V_per_m2": -3.64, "asymmetry": 0.08, "isotope": "14N", "quadrupole_coupling_size_MHz": 1.8, "highest_NQR_line_MHz": 1.38}, "N2": {"Vzz_1e21_V_per_m2": 1.09, "asymmetry": 0.15, "isotope": "14N", "quadrupole_coupling_size_MHz": 0.538, "highest_NQR_line_MHz": 0.424}, "N3": {"Vzz_1e21_V_per_m2": 3.05, "asymmetry": 0.68, "isotope": "14N", "quadrupole_coupling_size_MHz": 1.51, "highest_NQR_line_MHz": 1.39}, "N4": {"Vzz_1e21_V_per_m2": -4.08, "asymmetry": 0.08, "isotope": "14N", "quadrupole_coupling_size_MHz": 2.02, "highest_NQR_line_MHz": 1.55}}}, "structure": {"cell": {"a": 11.845, "b": 3.27, "c": 5.734, "beta": 118.32}, "sites": [["Y", "2a", 0, 0, 0], ["Al", "2a", 0.236, 0, 0.8851], ["Al", "2a", 0.4981, 0, 0.4855], ["Al", "2a", 0.7509, 0, 0.4139], ["N", "2a", 0.0531, 0, 0.6809], ["N", "2a", 0.3038, 0, 0.2897], ["N", "2a", 0.5733, 0, 0.2668], ["N", "2a", 0.7878, 0, 0.784]], "relaxed_in": "r²SCAN", "starting_structure": "an ordered model of a disordered alloy, made by putting other elements into a structure from the Materials Project or the Crystallography Open Database and relaxing it with the learned potential PET-OMat"}, "ground_state": {"method": "r²SCAN", "program": "dft", "energy_above_hull_meV_per_atom": 276, "magnetic_order": "none"}, "notes_on_the_results": {"notes": ["By Löwdin's projections, Al1's p orbital along the axis of Vzz holds 0.45 electrons, and the two across it 0.46 each on average; Al2's p orbital along the axis of Vzz holds 0.43 electrons, and the two across it 0.47 each on average; Al3's p orbital along the axis of Vzz holds 0.46 electrons, and the two across it 0.46 each on average. These counts move charge from anions to cations, so they compare only between sites with like neighbours, and to about 0.03 electron. In our tests an imbalance of under 0.2 electron followed the gradient poorly."]}, "run_times": {"this_property": ["r²SCAN single point with electric field gradients (8 atoms, 384 k-points): 9 s on 4 vCPUs (AMD EPYC).", "r²SCAN single point (8 atoms, 384 k-points): 13 s on 4 vCPUs (AMD EPYC).", "Together these used 88 vCPU-seconds."]}}